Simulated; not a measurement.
{"formula": "HgHfSe2", "space_group": "R3m", "property": "band gap", "method": {"name": "HSE06, without phonons or spin–orbit coupling, but for the values that name the coupling", "program": "dft", "known_error": "In our tests on 27 semiconductors to which it gave under 1 eV, HSE06 missed the measured gap by 0.2 eV on average."}, "notes": ["HSE06's band edges were sought on its k-mesh, at points where the ground state's bands lie at or near their edges, and where its own levels pointed to a narrower gap. So a place that symmetry doesn't fix is usually taken from those bands, and is only rough.", "The change that spin–orbit coupling makes to the gap is from HSE06 made self-consistent with it.", "Coordinates of k are in the reciprocal axes of the conventional cell."], "caution": "The crystal's structure or ground state is in some doubt; see the notes after the results.", "structure": {"cell": {"a": 3.718, "c": 27.173}, "sites": [["Hg", "3a", 0, 0, 0], ["Hf", "3a", 0, 0, 0.1689], ["Se", "3a", 0, 0, 0.5602], ["Se", "3a", 0, 0, 0.7775]], "relaxed_in": "r²SCAN+rVV10", "starting_structure": "a calculated one from the Alexandria database"}, "values": {"band_gap_eV": 0.77, "gap_type": "indirect", "valence_top_at": "near k = (0.34, 0.34, 0)", "conduction_bottom_at": "zone-boundary point k = (0, 0.5, 1)", "least_direct_gap_eV": 1.02, "least_direct_gap_at": "zone-boundary point k = (0, 0.5, 1)", "band_gap_with_spin_orbit_eV": 0.77, "least_direct_gap_with_spin_orbit_eV": 1.02}, "ground_state": {"method": "r²SCAN+rVV10", "program": "dft", "energy_above_hull_meV_per_atom": 52, "band_gap_eV": 0.62, "band_gap_with_spin_orbit_eV": 0.58, "magnetic_order": "none"}, "notes_on_the_results": {"notes": ["The remaining notes are on the crystal's structure and ground state.", "The crystal's relaxation began in space group Cm with 4 atoms in the primitive cell, and ended within 0.03 Å of the higher symmetry of space group R3m.", "The crystal's strongest bonds, judged by their lengths, formed layers before its relaxation, and now form a three-dimensional network."]}, "run_times": {"this_property": ["HSE06 single point with band energies, 2 runs (4 atoms): 22 s (50 k-points, bands at 3 k-points) and 29 s (147 k-points, bands at 9 k-points) on 16 vCPUs (Intel Xeon).", "HSE06+SOC single point with band energies (4 atoms, 50 k-points, bands at 3 k-points): 2.8 min on 16 vCPUs (Intel Xeon).", "Together these used 59 vCPU-minutes."]}}